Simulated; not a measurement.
{"formula": "C11H14N2OS", "space_group": "P-1", "property": "spin–orbit splittings at the band edges", "method": {"name": "r²SCAN with spin–orbit coupling", "program": "dft", "known_error": "In our tests on 11 semiconductors with no atom heavier than tellurium, r²SCAN's split-off energies were typically 5% under the measured ones (in Carrier and Wei, arXiv:cond-mat/0403409), while its gaps are usually too narrow, and its spin splittings have had only one test against measurement (Sakano et al., arXiv:1205.3005)."}, "notes": ["The bands, and so the gap, were made self-consistent with spin–orbit coupling, with no atom moved.", "The crystal has an inversion, which with time reversal keeps every level twofold, so no band's spins are split.", "Coordinates of k are in the reciprocal axes of the conventional cell.", "The remaining notes are on the crystal's structure and ground state.", "In a crystal of molecules, the gap in r²SCAN+rVV10 was typically 35 to 45% narrower than by G₀W₀ in our tests."], "structure": {"cell": {"a": 4.785, "b": 10.758, "c": 10.97, "alpha": 106.51, "beta": 100.29, "gamma": 93.13}, "sites": [["C", "2i", 0.0068, 0.0057, 0.2483], ["C", "2i", 0.0527, 0.7412, 0.6171], ["C", "2i", 0.1001, 0.2338, 0.2835], ["C", "2i", 0.1461, 0.9704, 0.6527], ["C", "2i", 0.1352, 0.1069, 0.2139], ["C", "2i", 0.1496, 0.3926, 0.1652], ["C", "2i", 0.1794, 0.8432, 0.5839], ["C", "2i", 0.3059, 0.0807, 0.1096], ["C", "2i", 0.3484, 0.8174, 0.4784], ["C", "2i", 0.3143, 0.32, 0.7835], ["C", "2i", 0.4388, 0.4352, 0.7522], ["H", "2i", 0.0301, 0.9059, 0.1955], ["H", "2i", 0.0677, 0.6407, 0.5645], ["H", "2i", 0.1372, 0.2693, 0.7049], ["H", "2i", 0.2407, 0.0511, 0.6273], ["H", "2i", 0.2073, 0.1148, 0.0289], ["H", "2i", 0.2331, 0.5412, 0.0906], ["H", "2i", 0.2364, 0.352, 0.8742], ["H", "2i", 0.2882, 0.8754, 0.4125], ["H", "2i", 0.3158, 0.7143, 0.4229], ["H", "2i", 0.3212, 0.9766, 0.0719], ["H", "2i", 0.4231, 0.393, 0.3248], ["H", "2i", 0.4746, 0.2539, 0.7968], ["H", "2i", 0.4228, 0.1568, 0.4811], ["H", "2i", 0.5215, 0.1321, 0.1452], ["O", "2i", 0.3265, 0.4708, 0.6602], ["N", "2i", 0.2412, 0.3432, 0.2611], ["N", "2i", 0.3088, 0.5036, 0.1649], ["S", "2i", 0.1436, 0.6698, 0.9519]], "relaxed_in": "r²SCAN+rVV10", "starting_structure": "a measured one from the Crystallography Open Database"}, "values": {"r²SCAN_gap_without_the_coupling_eV": 3.41, "r²SCAN_gap_with_the_coupling_eV": 3.41, "valence_top_at": "zone-boundary point k = (0.5, 0.5, −0.5)", "conduction_bottom_at": "zone-boundary point k = (0.5, 0, 0)", "valence_spin_splitting_meV": 0, "valence_spin_splitting_coefficient_α_eV_Å": 0, "conduction_spin_splitting_meV": 0, "conduction_spin_splitting_coefficient_α_eV_Å": 0}, "ground_state": {"method": "r²SCAN+rVV10", "program": "dft", "energy_above_hull_meV_per_atom": 131, "magnetic_order": "none"}, "notes_on_the_results": {"notes": ["Without the coupling, neither edge is a threefold level that lies clear of the other bands, so no split-off energy is given.", "The remaining notes are on the crystal's structure and ground state.", "Its volume ends 8% smaller than in the measured structure from which it began. The calculation leaves out thermal and zero-point expansion."]}, "run_times": {"this_property": ["r²SCAN single point, 2 runs (58 atoms): 21 s (20 k-points) and 22 s (72 k-points) on 16 vCPUs (Intel Xeon).", "r²SCAN single point with band energies, 2 runs (58 atoms, 20 k-points): 17 s (bands at 16 k-points) and 23 s (bands at 70 k-points) on 16 vCPUs (Intel Xeon).", "r²SCAN+SOC single point with band energies (58 atoms, 20 k-points, with a search for the band edges over many further k-points): 39 s on 16 vCPUs (Intel Xeon).", "Together these used 33 vCPU-minutes."]}}